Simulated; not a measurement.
{"formula": "La2AuP2O", "space_group": "C2/m", "property": "Seebeck coefficient against doping and temperature", "of": {"carriers": "electrons"}, "method": {"name": "Boltzmann equation at a constant relaxation time, on HSE06's bands with spin–orbit coupling, as our own script fitted them to its levels and r²SCAN's", "program": "The DFT code and BoltzTraP2 26.3.1", "known_error": "In our tests on five undoped semimetals at 300 K, it had the wrong sign in two, and missed the measured coefficients by 8 to 79 μV/K, while it gave another, Fe₂VAl, a false gap of about 1 eV. In later tests with the DFT code on ScAs and WSi₂, whose bands overlap by over 1 eV, it had the right signs, and missed their small coefficients by up to 7 μV/K. In our tests on 16 doped crystals with gaps under 1 eV in r²SCAN, it missed 66 measured coefficients by 20 μV/K in the median, and nine in ten by under 70."}, "notes": ["BoltzTraP2 interpolated the bands from 736 k-points that symmetry leaves distinct, and misses further points near the edges by about 1 meV.", "Each mass is that of one parabolic band with as many electrons and the same conductivity or Seebeck coefficient. Those are of the electrons alone, and count the undoped crystal's own among them.", "The values without an axis are for grains of all orientations side by side. In so low a symmetry the axes are the conductivity's principal ones, which are found anew at each doping and temperature.", "While one sign of carrier conducts, the coefficient depends on how the relaxation time changes with energy, and not on its length. The second set of values has scattering in proportion to the density of states, which in doped crystals missed measurements by more, nearly always falling short, and sometimes had the wrong sign.", "The highest power factor is sought among the dopings of 10¹⁷ to 10²¹ per cm³ that give the coefficient the carriers' own sign, and leave the Fermi level within 0.5 eV of the gap.", "Doping only moves the Fermi level in the static crystal's bands, which is crude at 10²¹ per cm³. Phonon drag and polarons are left out, and whether the crystal can be so doped or so heated isn't calculated."], "caution": "Some of these results are doubtful; see the notes after them.", "values": {"net_doping_per_cm3": [1e+18, 1e+19, 1e+20, 1e+21], "seebeck_coefficient_microvolt_per_K": {"300 K": [-340, -268, -119, -30], "600 K": [-63, -182, -193, -61], "900 K": [-29, -64, -196, -86]}, "seebeck_coefficient_with_scattering_by_density_of_states_microvolt_per_K": {"300 K": [-256, -187, -51, -8], "600 K": [44, -57, -111, -18], "900 K": [78, 57, -82, -33]}, "seebeck_coefficient_by_axis_microvolt_per_K": {"best conducting": {"300 K": [-393, -257, -107, -22], "600 K": [-194, -254, -179, -48], "900 K": [120, -163, -204, -71]}, "second": {"300 K": [-137, -292, -144, -37], "600 K": [136, -7, -213, -70], "900 K": [-138, 92, -148, -95]}, "third": {"300 K": [-396, -308, -147, -42], "600 K": [-242, -294, -225, -84], "900 K": [-243, -254, -256, -112]}}, "conductivity_over_relaxation_time_1e18_per_ohm_m_s": {"300 K": [0.13, 0.99, 8.3, 49], "600 K": [1.2, 1.5, 7.2, 46], "900 K": [3.7, 3.8, 6.9, 42]}, "conductivity_over_relaxation_time_by_axis_1e18_per_ohm_m_s": {"best conducting": {"300 K": [0.28, 2.2, 17, 76], "600 K": [1.8, 2.5, 14, 71], "900 K": [5.2, 5.2, 12, 64]}, "second": {"300 K": [0.082, 0.48, 4.9, 44], "600 K": [1.5, 1.4, 4.9, 41], "900 K": [4.8, 4.9, 5.8, 37]}, "third": {"300 K": [0.036, 0.28, 3.1, 27], "600 K": [0.36, 0.5, 3.0, 26], "900 K": [1.1, 1.2, 3.1, 25]}}, "undoped_seebeck_coefficient_microvolt_per_K": {"300 K": -99, "600 K": -46, "900 K": -25}, "undoped_seebeck_coefficient_with_scattering_by_density_of_states_microvolt_per_K": {"300 K": -34, "600 K": 56, "900 K": 81}, "undoped_seebeck_coefficient_by_axis_microvolt_per_K": {"best conducting": {"300 K": -295, "600 K": -181, "900 K": 123}, "second": {"300 K": 235, "600 K": 149, "900 K": -135}, "third": {"300 K": -224, "600 K": -234, "900 K": -242}}, "undoped_conductivity_over_relaxation_time_1e18_per_ohm_m_s": {"300 K": 0.081, "600 K": 1.2, "900 K": 3.7}, "undoped_conductivity_over_relaxation_time_by_axis_1e18_per_ohm_m_s": {"best conducting": {"300 K": 0.14, "600 K": 1.8, "900 K": 5.2}, "second": {"300 K": 0.087, "600 K": 1.5, "900 K": 4.8}, "third": {"300 K": 0.02, "600 K": 0.35, "900 K": 1.1}}, "undoped_carriers_of_each_sign_per_cm3": {"300 K": 4.7e+17, "600 K": 8.2e+18, "900 K": 2.9e+19}, "fermi_level_above_the_conduction_band_bottom_eV": {"300 K": [-0.07, -0.01, 0.08, 0.29], "600 K": [-0.1, -0.07, 0.04, 0.28], "900 K": [-0.12, -0.1, -0.01, 0.26]}, "conductivity_mass_in_electron_masses": {"300 K": [0.28, 0.29, 0.34, 0.58], "600 K": [0.36, 0.36, 0.4, 0.61], "900 K": [0.45, 0.45, 0.47, 0.67]}, "seebeck_mass_in_electron_masses": {"300 K": [0.77, 0.79, 0.96, 1.0], "600 K": [0.95, 0.96, 1.0, 1.0], "900 K": [1.0, 1.0, 1.0, 1.0]}, "highest_power_factor_over_relaxation_time_1e10_W_per_m_K2_s": {"300 K": 12, "600 K": 30, "900 K": 42}, "doping_at_that_power_factor_per_cm3": {"300 K": 1e+20, "600 K": 2e+20, "900 K": 4e+20}, "seebeck_coefficient_at_that_power_factor_microvolt_per_K": {"300 K": -115, "600 K": -145, "900 K": -147}, "gap_of_these_bands_eV": 0.18}, "structure": {"cell": {"a": 15.456, "b": 4.281, "c": 10.099, "beta": 130.46}, "sites": [["La", "4i", 0.1323, 0, 0.4522], ["La", "4i", 0.174, 0, 0.1147], ["Au", "4i", 0.413, 0, 0.2023], ["P", "4i", 0.1456, 0, 0.7674], ["P", "4i", 0.4537, 0, 0.8585], ["O", "4i", 0.2767, 0, 0.4243]], "relaxed_in": "r²SCAN", "starting_structure": "a calculated one from the Materials Project"}, "ground_state": {"method": "r²SCAN", "program": "dft", "energy_above_hull_meV_per_atom": 0, "magnetic_order": "none"}, "notes_on_the_results": {"notes": ["The bands are r²SCAN's, corrected by a fit to HSE06's own levels at 41 k-points. Near the edges the fit misses a point that is left out of it by about 4 meV, on average.", "The bands have a gap of 0.18 eV, against a gap of 0.02 eV in r²SCAN with spin–orbit coupling. HSE06 was made self-consistent on a thin k-mesh, which can widen a narrow gap by about 0.05 eV. HSE06 places f bands only roughly, so these results would be unreliable if the narrow f bands of La lay near a band edge, which this calculation doesn't tell.", "Within 0.3 eV of their bottom, the conduction bands have minima at a point near k = (0.23, 0, −0.39) (2 valleys) and at a point near k = (0, 0.4, 0.5) (2 valleys, 0.06 eV higher). Here k is in the reciprocal axes of the conventional cell. Valleys with a barrier of under 15 meV between them count as one.", "If the real crystal has a gap, even HSE06 may leave it too narrow or closed, since the structure was relaxed without one, which can move the bonds that set it.", "The undoped crystal's own electrons and holes change the coefficient by 10 μV/K or more up to 10¹⁸ per cm³ at 300 K, up to 10¹⁹ at 600 K and up to 10²⁰ at 900 K, and the second set's often at heavier doping and lower temperature too. Those values hang on the gap, and on giving electrons and holes the same relaxation time.", "The undoped values hang on the gap, and the coefficient above all on the assumption that electrons and holes have the same relaxation time. At 600 and 900 K the two sets disagree even in its sign, so the bands alone don't settle it.", "The remaining notes are on the crystal's structure and ground state.", "The ground state's bands, in r²SCAN, touch or overlap only slightly, and that functional can close a real gap."]}, "run_times": {"this_property": ["r²SCAN+SOC single point with band energies, 12 runs (12 atoms, 192 k-points): from 31 s (bands at 6 k-points) to 73 s (bands at 95 k-points) on 16 vCPUs (AMD EPYC), summing to 11 min.", "Gaussian-process model of a hybrid's correction to the bands, 3 runs: 2 s each on 4 vCPUs, summing to 6 s.", "HSE06+SOC single point with band energies, 2 runs (12 atoms, 24 k-points, light settings): 1.8 min (bands at 12 k-points) and 2.6 min (bands at 18 k-points) on 16 vCPUs (AMD EPYC).", "BoltzTraP2, band interpolation and Boltzmann transport (12 atoms, 5 bands, 736 irreducible k-points): 21 s on 4 vCPUs (Intel Xeon).", "BoltzTraP2, band interpolation and search for valleys (12 atoms, 5 bands, 736 irreducible k-points): 19 s on 4 vCPUs (Intel Xeon).", "Together these used 4.1 vCPU-hours."]}}